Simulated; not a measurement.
{"material": "amorphous C₈₀Si₂₀ at 3.013 g/cm³", "family": "covalent amorphous films", "design": {"base": "C", "second": "Si", "second_percent": 20, "third": null, "third_percent": 0, "fourth": null, "fourth_percent": 0, "packing": 102}, "nominal_atomic_percent": {"C": 80.0, "Si": 20.0}, "method": "One cell of this glass, which learned potentials quenched from the melt and DFT then relaxed. One cell's values scatter about the glass's. Springs hindered gas molecules from forming while it was hot, and where there is Si they also hinder any O from bonding to C or H. The density is an input. So fast a quench leaves far more dangling bonds than a real film has, and the composition may really crystallise or unmix. VASP then calculated the cells in r²SCAN+rVV10 at one k-point, without spin. A learned potential proposes how the ions follow a strain or a field, and directions in which it slides are pinned. That can leave one cell's modulus a fifth too high. The moduli are Voigt's averages, an upper bound. Neighbours are counted within 0.4 Å of the sum of their covalent radii but not across four-membered rings, and their means are over the atoms other than hydrogen. The mean bond length averages each kind of bond's median, and leaves out bonds to hydrogen. The formation energy is from the elements' crystals and molecules, with no correction. The electrons' responses are plain r²SCAN's. The spectrum is of independent electrons on a finer mesh, with the empty bands raised by HSE06's shift. The index is at 633 nm, from ε∞ in a finite field, with that spectrum's dispersion.", "check_against_measurements": {"summary": "Against measurements on deposited films, at their measured densities, this method's mean error, and its root-mean-square error in a change, were: Young's modulus 15% high and 31% (9 cases, and 4 with no value); index 31% high and 76% (10 cases, and 7 with no value); dielectric constant κ 4% low and 23% (13 cases, and 1 with no value). Over amorphous materials of all sorts, they were 1% high and 2% for 50 bond lengths, and 1% high and 13% for 53 coordination numbers. The index did no better than predicting no change. No formation energy or thermal conductivity was compared.", "properties": {"Young's modulus": {"bar": "missed, with an error in a change of 31%, against a bar of 22% and 143% for predicting no change", "least_change_taken_as_resolved": "37%"}, "dielectric constant κ": {"bar": "missed, with an error in a change of 23%, against a bar of 15% and 40% for predicting no change", "least_change_taken_as_resolved": "27%"}, "mean bond length": {"bar": "missed, with an error in a change of 2.7% among films, against a bar of 2% and 22% for predicting no change", "least_change_taken_as_resolved": "4%"}, "mean coordination number": {"bar": "missed, with an error in a change of 13% (15% among films), against a bar of 10% and 69% for predicting no change", "least_change_taken_as_resolved": "17%"}}, "failed": {"refractive index": "an error in a change of 76%, against a bar of 3.5% and 18% for predicting no change"}}, "atoms_in_the_cell": {"C": 80, "Si": 20}, "density_g_per_cm3": 3.013, "youngs_modulus_gpa": 412.899, "mean_coordination": 3.74, "mean_bond_length_angstrom": 1.675, "formation_energy_ev_per_atom": 0.566, "pressure_gpa": 8.011, "bulk_modulus_gpa": 259.62, "shear_modulus_gpa": 167.175, "failures": [], "structure_from_the_learned_potential": {"cubic_cell_side_angstrom": 9.432, "positions_angstrom": {"C": [[8.657, 3.513, 4.637], [8.89, 9.039, 2.423], [2.627, 2.437, 8.772], [5.571, 0.653, 0.085], [6.2, 4.125, 8.797], [0.832, 6.772, 3.177], [7.173, 3.463, 8.084], [2.35, 7.743, 6.2], [2.169, 7.208, 3.037], [4.362, 7.068, 8.042], [7.631, 2.106, 0.781], [4.775, 3.879, 8.795], [6.598, 0.657, 4.056], [7.414, 7.03, 6.108], [6.541, 5.218, 0.265], [6.455, 8.755, 4.884], [2.705, 4.118, 6.373], [1.506, 4.119, 5.613], [0.964, 1.483, 1.371], [2.128, 7.476, 7.744], [3.621, 2.965, 6.559], [7.596, 6.189, 9.158], [3.111, 6.381, 7.993], [5.22, 6.651, 7.073], [0.471, 3.039, 5.43], [8.969, 9.073, 5.338], [3.31, 9.333, 1.067], [0.017, 2.375, 4.066], [7.867, 8.025, 5.076], [3.226, 6.697, 4.136], [2.335, 0.395, 4.12], [7.319, 3.343, 5.198], [3.914, 5.604, 3.282], [5.258, 5.78, 0.757], [8.502, 3.958, 8.198], [3.871, 2.325, 3.762], [8.243, 7.157, 3.948], [9.091, 7.51, 2.804], [0.838, 7.094, 8.352], [0.726, 5.346, 3.633], [3.97, 2.789, 8.106], [1.367, 5.369, 5.02], [4.22, 4.893, 0.141], [6.037, 8.954, 6.381], [2.334, 1.044, 8.104], [1.538, 3.461, 8.559], [2.877, 5.499, 9.313], [9.036, 0.005, 8.547], [0.712, 0.183, 1.978], [3.754, 8.312, 5.843], [4.698, 5.548, 6.387], [6.865, 7.515, 8.531], [4.83, 9.082, 1.038], [2.436, 6.324, 5.454], [8.688, 5.277, 8.586], [0.362, 2.152, 6.696], [1.527, 4.452, 2.616], [0.229, 2.963, 8.052], [1.656, 4.786, 8.85], [7.477, 5.795, 5.591], [5.012, 3.109, 5.993], [2.863, 1.839, 5.936], [3.238, 5.477, 6.558], [8.146, 5.896, 4.374], [5.438, 4.479, 5.963], [5.468, 7.89, 3.975], [3.769, 2.607, 2.261], [0.593, 5.737, 8.597], [1.763, 1.216, 6.697], [7.556, 8.824, 1.522], [0.255, 8.185, 9.133], [4.59, 9.173, 6.61], [6.785, 4.579, 5.674], [6.85, 0.627, 7.052], [6.438, 7.458, 7.06], [3.008, 1.517, 4.582], [8.737, 4.788, 3.768], [8.19, 3.125, 1.58], [6.248, 1.786, 0.827], [4.194, 7.74, 4.619]], "Si": [[2.621, 5.77, 1.793], [4.36, 0.917, 8.006], [2.139, 8.914, 9.015], [2.776, 1.739, 1.06], [6.022, 9.11, 2.514], [5.542, 2.94, 2.024], [3.149, 3.958, 3.369], [5.632, 6.076, 2.86], [5.253, 7.508, 0.09], [1.373, 9.143, 5.51], [8.464, 7.367, 0.958], [5.758, 2.352, 4.331], [7.205, 9.274, 8.974], [8.493, 0.771, 3.952], [7.306, 4.598, 2.131], [6.598, 2.379, 6.724], [9.211, 1.616, 9.378], [2.312, 8.952, 2.563], [0.399, 2.969, 2.347], [8.669, 0.606, 6.843]]}}, "structure_relaxed_by_dft": {"cubic_cell_side_angstrom": 9.432, "positions_angstrom": {"C": [[8.618, 3.506, 4.612], [8.902, 9.026, 2.418], [2.662, 2.451, 8.723], [5.596, 0.648, 0.083], [6.212, 4.114, 8.79], [0.85, 6.763, 3.205], [7.193, 3.48, 8.051], [2.33, 7.705, 6.208], [2.177, 7.222, 3.13], [4.345, 7.098, 8.082], [7.678, 2.155, 0.723], [4.783, 3.87, 8.776], [6.584, 0.647, 4.065], [7.425, 7.024, 6.136], [6.544, 5.19, 0.274], [6.461, 8.725, 4.881], [2.474, 4.051, 6.755], [1.445, 4.086, 5.655], [0.974, 1.484, 1.354], [2.119, 7.517, 7.745], [3.601, 2.925, 6.587], [7.605, 6.164, 9.185], [3.088, 6.406, 8.031], [5.203, 6.635, 7.129], [0.42, 3.011, 5.408], [8.957, 9.074, 5.336], [3.332, 9.338, 1.076], [9.42, 2.37, 4.034], [7.877, 8.02, 5.089], [3.228, 6.661, 4.171], [2.327, 0.379, 4.125], [7.264, 3.345, 5.158], [3.922, 5.595, 3.275], [5.266, 5.772, 0.765], [8.531, 3.991, 8.136], [3.853, 2.317, 3.751], [8.264, 7.155, 3.952], [9.097, 7.488, 2.793], [0.835, 7.149, 8.412], [0.747, 5.323, 3.651], [4.007, 2.751, 8.089], [1.413, 5.281, 5.026], [4.228, 4.892, 0.123], [6.018, 8.949, 6.349], [2.329, 1.052, 8.092], [1.698, 3.568, 8.202], [2.886, 5.522, 9.338], [9.061, 0.023, 8.55], [0.725, 0.139, 1.907], [3.747, 8.292, 5.826], [4.65, 5.513, 6.487], [6.875, 7.511, 8.566], [4.847, 9.128, 1.071], [2.452, 6.265, 5.506], [8.695, 5.293, 8.554], [0.328, 2.134, 6.669], [1.539, 4.446, 2.598], [0.276, 3.005, 7.97], [1.654, 4.86, 8.889], [7.443, 5.796, 5.58], [4.954, 3.114, 5.961], [2.857, 1.822, 5.942], [3.165, 5.463, 6.727], [8.15, 5.892, 4.384], [5.385, 4.484, 5.966], [5.487, 7.836, 3.97], [3.782, 2.604, 2.222], [0.614, 5.754, 8.658], [1.729, 1.197, 6.69], [7.562, 8.853, 1.541], [0.205, 8.185, 9.169], [4.575, 9.185, 6.559], [6.728, 4.59, 5.639], [6.821, 0.635, 7.028], [6.429, 7.448, 7.083], [2.99, 1.503, 4.575], [8.738, 4.782, 3.766], [8.201, 3.162, 1.544], [6.285, 1.831, 0.786], [4.192, 7.711, 4.633]], "Si": [[2.627, 5.803, 1.802], [4.41, 0.88, 8.002], [2.162, 8.934, 9.024], [2.765, 1.762, 1.018], [6.012, 9.092, 2.547], [5.57, 2.886, 2.027], [3.172, 3.943, 3.322], [5.647, 6.106, 2.896], [5.262, 7.516, 0.123], [1.355, 9.11, 5.513], [8.422, 7.354, 0.981], [5.702, 2.333, 4.339], [7.238, 9.28, 9.003], [8.483, 0.759, 3.939], [7.31, 4.578, 2.177], [6.578, 2.399, 6.711], [9.277, 1.669, 9.328], [2.313, 8.957, 2.563], [0.411, 2.972, 2.324], [8.642, 0.594, 6.843]]}}, "run_times": ["melt and quenches on learned NEPs in LAMMPS, and an anneal on PET-MAD-S 1.6, 6 runs (100 atoms): 4,231 to 4,321 s each on 4 vCPUs (AMD EPYC).", "r²SCAN+rVV10 relaxation in VASP, 6 runs (100 atoms): 210 to 855 s each on 16 vCPUs (AMD EPYC, Intel Xeon).", "r²SCAN response to a field in VASP, with no result, 3 runs: 36 to 49 s each on 16 vCPUs (AMD EPYC).", "r²SCAN+rVV10 elastic constants in VASP, 6 runs (100 atoms): 428 to 739 s each on 16 vCPUs (AMD EPYC, Intel Xeon).", "HSE06 levels in VASP, 4 runs (100 atoms): 68 to 100 s each on 16 vCPUs (AMD EPYC, Intel Xeon).", "r²SCAN optical spectrum in VASP, 4 runs (100 atoms): 202 to 297 s each on 16 vCPUs (AMD EPYC, Intel Xeon).", "r²SCAN response to a field in VASP (100 atoms): 1,445 s on 16 vCPUs (AMD EPYC).", "r²SCAN+rVV10 force constants in VASP (100 atoms): 399 s on 16 vCPUs (AMD EPYC)."]}